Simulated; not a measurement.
{"formula": "MgFeGe2O6", "space_group": "C2/c", "property": "Bader charges", "method": {"name": "r²SCAN+U (U = 2.5 eV on Fe), with Bader's analysis of the density", "program": "our DFT code", "known_error": "In our tests on over 100 crystals, our DFT code's and VASP's mean charges of an element differed by 0.01 e in the median, and by about 0.3 e at most, in perchlorates, where our DFT code's match a calculation with all the electrons."}, "notes": ["A Bader charge is not an oxidation state: in a salt it's usually smaller, and in an alloy it also counts how the atoms share the space.", "Our own script averages the atoms' charges, and gives any maximum of the density on a bond between two like atoms of a non-metal or metalloid to those atoms.", "The remaining notes are on the crystal's structure and ground state.", "In our tests on oxides, the gap in r²SCAN with a U missed measured ones by 0.5 eV on average, and was about as often too wide as too narrow.", "r²SCAN+U can choose the wrong magnetic order, or give one to a crystal that really has none."], "structure": {"cell": {"a": 9.671, "b": 9.041, "c": 5.174, "beta": 99.8}, "sites": [["Mg", "4e", 0, 0.2294, 0.25], ["Fe", "4e", 0, 0.5913, 0.25], ["Ge", "8f", 0.198, 0.0941, 0.7886], ["O", "8f", 0.1147, 0.2391, 0.6151], ["O", "8f", 0.1194, 0.405, 0.141], ["O", "8f", 0.1395, 0.0696, 0.0997]], "relaxed_in": "r²SCAN+U (U = 2.5 eV on Fe)", "starting_structure": "a calculated one from the Materials Project"}, "values": {"mean_charges_e": {"Mg": 1.77, "Fe": 1.51, "Ge": 2.45, "O": -1.36}, "mean_basin_volumes_Å3": {"Mg": 4.8, "Fe": 9.3, "Ge": 7.8, "O": 13.6}}, "ground_state": {"method": "r²SCAN+U", "program": "our DFT code", "energy_above_hull_meV_per_atom": 9, "magnetic_order": "antiferromagnetic"}, "run_times": {"this_property": ["Our DFT code, r²SCAN+U single point with Bader charges (40 atoms, 96 k-points, spin-polarised): 58 s on 16 vCPUs (AMD EPYC)."]}}